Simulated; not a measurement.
{"formula": "Ni2RhS4", "space_group": "P-1", "property": "orbital make-up of the electronic states", "method": {"name": "r²SCAN, with Löwdin's projections of the states", "program": "our DFT code", "known_error": "In our tests on 61 crystals, our DFT code and VASP agreed within 0.05 eV on a centre and 1 point on a share nine times in ten, but another choice of orbitals often changes a share by 10 to 60% of itself, and typically moves a centre by 0.1 eV, or by 0.3 for an early metal's d and 0.7 for a metal's p."}, "notes": ["Our DFT code projects the states on free atoms' orbitals, made orthogonal by Löwdin's method, and our own script averages over energy, so counts and shares are approximate.", "A shell's centre is the mean energy of the middle 80% of its filled states, over all its element's atoms, and its marks are the means around their 10% and 90% points. Its count includes its share of the bonds, so a formally empty shell has one too.", "Energies are from the Fermi level, and states are counted down to −12 eV, or −17 for S 3p. A shell may have gaps between its marks, so its centre is a mean and needn't be a level. Weight in a distant band can pull a mark far out, and the centre too.", "Densities of states are of both spins, and are converged to about 5%, except beside narrow peaks and in dips. Those at the Fermi level are averaged over about 0.1 eV, so beside a steep edge they take in its tail.", "The rest of the states lies in shells that aren't named, such as most elements' outer s, or in no orbital, as between the atoms. Most metals' empty p shells aren't projected on, so their neighbours' counts and shares take in part of that weight.", "The remaining notes are on the crystal's structure and ground state.", "Without a U, r²SCAN can turn an insulating sulfide or selenide with moments into a metal, as r²SCAN did GaV₄S₈ in our tests, though most such metals had no gap in HSE06 either."], "caution": "The crystal's structure or ground state is in some doubt; see the notes after the results.", "values": {"filled_shells": {"Ni 3d": {"electrons_per_atom": 8.6, "centre_eV": -2.47, "lower_mark_eV": -4.8, "upper_mark_eV": -0.9}, "Rh 4d": {"electrons_per_atom": 7.9, "centre_eV": -3.22, "lower_mark_eV": -6.1, "upper_mark_eV": -1.2}, "S 3p": {"electrons_per_atom": 4.5, "centre_eV": -4.46, "lower_mark_eV": -6.8, "upper_mark_eV": -1.2}}, "states_at_the_fermi_level_per_eV_per_atom": 0.3, "mean_states_per_eV_per_atom_in_ranges_from_the_fermi_level": {"−1.5 to 0 eV": 0.65, "−0.3 to 0 eV": 0.41, "0 to 0.3 eV": 0.4, "0 to 1.5 eV": 0.51}, "shares_at_the_fermi_level_percent": {"S 3p": 40, "Ni 3d": 39, "Rh 4d": 14, "the rest": 7}, "states_at_the_fermi_level_per_eV_per_atom_of_its_element": {"Ni 3d": 0.41, "Rh 4d": 0.29, "S 3p": 0.21}}, "structure": {"cell": {"a": 3.651, "b": 5.712, "c": 5.793, "alpha": 64.9, "beta": 78.21, "gamma": 84.89}, "sites": [["Ni", "2i", 0.3489, 0.3109, 0.4473], ["Rh", "1a", 0, 0, 0], ["S", "2i", 0.1029, 0.4537, 0.7461], ["S", "2i", 0.415, 0.0377, 0.2531]], "relaxed_in": "r²SCAN", "starting_structure": "a calculated one from the Alexandria database"}, "ground_state": {"method": "r²SCAN", "program": "our DFT code", "energy_above_hull_meV_per_atom": 44, "magnetic_order": "antiferromagnetic"}, "notes_on_the_results": {"notes": ["Within 1.5 eV of the Fermi level the density of states, per eV and atom and averaged over about 0.1 eV, is highest (0.88) at the lower end of that range. Within 1.5 eV of the Fermi level it is lowest (0.29) at −0.05 eV.", "The remaining notes are on the crystal's structure and ground state.", "The crystal lies 44 meV per atom above another structure of this formula, one from the Materials Project in space group Imma.", "DFT often gives a metal weak moments that the real one lacks, so this one's may not be real."]}, "run_times": {"this_property": ["Our DFT code, r²SCAN single point with density of states (14 atoms, 252 k-points, 1,573-point k-mesh for the density of states, spin-polarised): 2.9 min on 16 vCPUs (AMD EPYC)."]}}